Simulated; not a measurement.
{"formula": "Ni2ZrSn", "space_group": "Fm-3m", "property": "surface energy and work function", "of": {"face": "(1 1 1)", "terminations": ["Zr, with Ni at 0.90 Å beneath it as cut", "Ni, with Sn at 0.90 Å beneath it as cut"]}, "method": {"name": "r²SCAN on a slab", "program": "dft", "known_error": "In our r²SCAN tests, work functions were 0.2 eV too low on average and up to 0.7 (37 faces of 16 crystals), and five elements' mean surface energies within 21% of measurement; compounds' are untested."}, "notes": ["The slab has no spin, so any moment that Ni would take up at the face is left out.", "The surface stress is rough: in our test on one face of a metal, it went from 0.8 to 1.9 N/m with the mesh and the thickness.", "The cut breaks 23.5 Ni–Zr (2.71 Å), 17.7 Ni–Ni (3.13 Å), 17.7 Zr–Sn (3.13 Å) and 11.8 Ni–Sn (2.71 Å) bonds per nm², for the two new faces together.", "The slab's two sides differ, so its energy and stress are their means, and any pair of numbers is in the order of the terminations.", "The slab is bare and stoichiometric. A learned potential (PET-OMat) chose its cut and starting positions, from which r²SCAN relaxed it, with its middle held. A reconstruction may have been missed, and no other thickness was tried.", "The values leave out spin–orbit coupling.", "The remaining notes are on the crystal's structure and ground state.", "A real form can lie above another if it is made at high pressure or temperature. DFT can also misrank two forms, as r²SCAN puts rutile above anatase, and hcp Co above bcc."], "values": {"mean_surface_energy_J_per_m2": 1.8, "work_function_eV": [2.87, 4.13], "mean_tensile_surface_stress_averaged_over_directions_N_per_m": 2.5, "outer_atoms_move_out_from_slab_middle_A": [{"Zr": -0.16}, {"Ni": -0.38}]}, "structure": {"cell": {"a": 6.264}, "sites": [["Ni", "8c", 0.25, 0.25, 0.25], ["Zr", "4a", 0, 0, 0], ["Sn", "4b", 0.5, 0.5, 0.5]], "relaxed_in": "r²SCAN", "starting_structure": "a measured one from the Crystallography Open Database", "slab": {"atoms": 16, "thickness_A": 14.5, "surface_cell": {"a": 4.43, "b": 4.43, "gamma": 120.0}}}, "ground_state": {"method": "r²SCAN", "program": "dft", "energy_above_hull_meV_per_atom": 76, "magnetic_order": "none"}, "notes_on_the_results": {"notes": ["Another cut of this face gives 1.74 J/m².", "The remaining notes are on the crystal's structure and ground state.", "Another structure of this formula, one from Alexandria in space group P6_3/mmc, lies 31 meV per atom below the crystal."]}, "run_times": {"this_property": ["The learned potential PET-OMat, first guess at the structure, which DFT may not use (4 atoms): 10 s on 4 vCPUs (AMD EPYC).", "The learned potential PET-OMat, screening and relaxations of candidate slabs, 3 runs (at most 112 atoms): from 24 s (1 face) to 1.9 min (8 faces) on 16 vCPUs (AMD EPYC), summing to 2.8 min.", "r²SCAN relaxation in a fixed cell, 5 runs (cell with vacuum): from 23 s (16 atoms, 81 k-points, 5 steps) to 53 s (40 atoms, 45 k-points, 5 steps) on 16 vCPUs (AMD EPYC), summing to 2.9 min.", "r²SCAN single point, 7 runs: from 13 s (16 atoms, 169 k-points, cell with vacuum) to 59 s (40 atoms, 91 k-points, cell with vacuum) on 16 vCPUs (AMD EPYC), summing to 4.1 min.", "r²SCAN single point, 3 runs (4 atoms): from 25 s (3,042 k-points) to 57 s (3,510 k-points) on 4 vCPUs (AMD EPYC), summing to 1.9 min.", "Together these used 2.7 vCPU-hours.", "These runs were for 5 cuts of its faces together."]}}